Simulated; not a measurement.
{"series": "Wet etching of SiF₃–OSi(OH)F₂, with 3 further water molecules", "what_changes": "the etchant", "about": "These values are gathered from the members' own records, and the series may have further members that aren't given here. A pair of members is compared in the methods that have both. The methods disagree on it if two put it in opposite orders, each by more than any stated margin, and it's otherwise too close to tell if one is within that margin. Signs are counted likewise. A percentage is null where the mean size is within the margin. Agreement between methods doesn't show that they're right.", "quantities": [{"quantity": "the free-energy barrier at 25 °C, in kJ/mol, as the largest rise from the separate reactants, their complex or an intermediate", "methods_and_checks": ["Each cluster is a free molecule, whose name gives the bond that breaks after a dash, or as atoms 1 and 2 of its SMILES, and one step's rate isn't a film's etch rate. The functionals' values are def2-TZVPD single points by PySCF 2.15.1, in SMD water unless another continuum is named, on B3LYP-D4's structures, which a learned potential proposed, and with B3LYP-D4's vibrations. Any CCSD(T) is Psi4 1.11's DLPNO, with MP2's correction to the basis limit and ωB97M-V's solvation. The separate reactants are the cluster alone, and the etchant with its waters, each at 1 mol/L but for water, which is pure. Every method's barrier is along the path whose top is the lowest found by ωB97M-V, though it may start from a minimum beside that path, and every method's highest free energy is on that same path, which needn't be the lowest by the other methods. These calculations missed their check against measurements. ωB97M-V's barriers are 13 kJ/mol (17%) off on average for molecules in water, and order 49 of 53 clearly different pairs rightly, but its differences are about as far off as the measured ones are large. Against films' etch rates it's 27 kJ/mol (30%) off for Si, Ge and their compounds, and 44 (54%) too low for metals' oxides. It orders only 24 of 35 clear pairs of films rightly, and wrongly makes nitride faster than silica in dilute HF, and Ge slower than Si in H₂O₂.", {"for": ["OH⁻", "H₃O⁺ (hydrolysis)", "water, helped by H₃PO₄"], "about": "Water's own path also runs in such a bath, so a barrier above water's doesn't mean that this etchant slows the step."}, {"for": ["H₃O⁺ (hydrolysis)"], "about": "H₃O⁺ has to stay beside the bond, and one of its own few waters attacks, so its barrier is probably higher than in a bath. "}, {"for": ["HF with H₃O⁺"], "about": "The etchant's parts start together, and the cost of bringing them together from a dilute bath is left out."}], "members": [{"member": "water", "note": "Associative.", "ωB97M-V": 26.3, "PBE0-D3(BJ)": 27.6, "r²SCAN-D4": 25.7, "LC-ωPBE-D3(BJ)": 29.4, "ωB97M-V in C-PCM": 24.3}, {"member": "OH⁻", "note": "Associative.", "ωB97M-V": 61.5, "PBE0-D3(BJ)": 63.1, "r²SCAN-D4": 54.0, "LC-ωPBE-D3(BJ)": 59.0, "ωB97M-V in C-PCM": 63.7}, {"member": "H₃O⁺ (hydrolysis)", "note": "Associative.", "PBE0-D3(BJ)": 70.6, "r²SCAN-D4": 60.7, "LC-ωPBE-D3(BJ)": 69.0, "ωB97M-V in C-PCM": 99.6}, {"member": "HF", "note": "Associative.", "ωB97M-V": 20.8, "PBE0-D3(BJ)": 24.3, "r²SCAN-D4": 19.2, "LC-ωPBE-D3(BJ)": 25.4, "ωB97M-V in C-PCM": 29.8}, {"member": "F⁻", "note": "Associative. Its record lists a doubt.", "ωB97M-V": 38.9, "PBE0-D3(BJ)": 48.3, "r²SCAN-D4": 41.2, "LC-ωPBE-D3(BJ)": 44.6, "ωB97M-V in C-PCM": 44.4}, {"member": "HF₂⁻", "note": "Associative.", "ωB97M-V": 25.6, "PBE0-D3(BJ)": 30.1, "r²SCAN-D4": 25.9, "LC-ωPBE-D3(BJ)": 30.5, "ωB97M-V in C-PCM": 28.2}, {"member": "HF with H₃O⁺", "note": "Associative. Its zero leaves out the coming together of HF and H₃O⁺ from a dilute bath, whose free energy is +21 kJ/mol by ωB97M-V at 1 mol/L, from three waters round each.", "ωB97M-V": 40.4, "PBE0-D3(BJ)": 43.0, "r²SCAN-D4": 37.1, "LC-ωPBE-D3(BJ)": 44.7, "ωB97M-V in C-PCM": 57.7}, {"member": "H₃PO₄", "note": "Associative. Its record lists a doubt.", "ωB97M-V": 47.6, "PBE0-D3(BJ)": 52.5, "r²SCAN-D4": 49.6, "LC-ωPBE-D3(BJ)": 49.8, "ωB97M-V in C-PCM": 51.6}, {"member": "water, helped by H₃PO₄", "note": "Associative. Its record lists a doubt.", "LC-ωPBE-D3(BJ)": 55.4, "ωB97M-V in C-PCM": 45.8}]}, {"quantity": "the path's highest free energy above the separate reactants at 25 °C, in kJ/mol", "methods_and_checks": ["Each cluster is a free molecule, whose name gives the bond that breaks after a dash, or as atoms 1 and 2 of its SMILES, and one step's rate isn't a film's etch rate. The functionals' values are def2-TZVPD single points by PySCF 2.15.1, in SMD water unless another continuum is named, on B3LYP-D4's structures, which a learned potential proposed, and with B3LYP-D4's vibrations. Any CCSD(T) is Psi4 1.11's DLPNO, with MP2's correction to the basis limit and ωB97M-V's solvation. The separate reactants are the cluster alone, and the etchant with its waters, each at 1 mol/L but for water, which is pure. Every method's barrier is along the path whose top is the lowest found by ωB97M-V, though it may start from a minimum beside that path, and every method's highest free energy is on that same path, which needn't be the lowest by the other methods. These calculations missed their check against measurements. ωB97M-V's barriers are 13 kJ/mol (17%) off on average for molecules in water, and order 49 of 53 clearly different pairs rightly, but its differences are about as far off as the measured ones are large. Against films' etch rates it's 27 kJ/mol (30%) off for Si, Ge and their compounds, and 44 (54%) too low for metals' oxides. It orders only 24 of 35 clear pairs of films rightly, and wrongly makes nitride faster than silica in dilute HF, and Ge slower than Si in H₂O₂.", {"for": ["OH⁻", "H₃O⁺ (hydrolysis)", "water, helped by H₃PO₄"], "about": "Water's own path also runs in such a bath, so a barrier above water's doesn't mean that this etchant slows the step."}, {"for": ["H₃O⁺ (hydrolysis)"], "about": "H₃O⁺ has to stay beside the bond, and one of its own few waters attacks, so its barrier is probably higher than in a bath. "}, {"for": ["HF with H₃O⁺"], "about": "The etchant's parts start together, and the cost of bringing them together from a dilute bath is left out."}], "members": [{"member": "water", "ωB97M-V": 17.5, "PBE0-D3(BJ)": 17.1, "r²SCAN-D4": 9.6, "LC-ωPBE-D3(BJ)": 18.2, "ωB97M-V in C-PCM": 24.3}, {"member": "OH⁻", "ωB97M-V": -41.4, "PBE0-D3(BJ)": -34.7, "r²SCAN-D4": -41.6, "LC-ωPBE-D3(BJ)": -35.0, "ωB97M-V in C-PCM": -42.8}, {"member": "H₃O⁺ (hydrolysis)", "PBE0-D3(BJ)": 70.6, "r²SCAN-D4": 60.7, "LC-ωPBE-D3(BJ)": 69.0, "ωB97M-V in C-PCM": 99.6}, {"member": "HF", "ωB97M-V": 20.8, "PBE0-D3(BJ)": 23.6, "r²SCAN-D4": 14.3, "LC-ωPBE-D3(BJ)": 25.4, "ωB97M-V in C-PCM": 29.8}, {"member": "F⁻", "ωB97M-V": 12.3, "PBE0-D3(BJ)": 9.9, "r²SCAN-D4": 4.5, "LC-ωPBE-D3(BJ)": 16.8, "ωB97M-V in C-PCM": 5.7}, {"member": "HF₂⁻", "ωB97M-V": 22.1, "PBE0-D3(BJ)": 17.7, "r²SCAN-D4": 6.3, "LC-ωPBE-D3(BJ)": 27.2, "ωB97M-V in C-PCM": 16.6}, {"member": "HF with H₃O⁺", "ωB97M-V": 40.4, "PBE0-D3(BJ)": 43.0, "r²SCAN-D4": 37.1, "LC-ωPBE-D3(BJ)": 44.7, "ωB97M-V in C-PCM": 57.7}, {"member": "H₃PO₄", "ωB97M-V": 35.7, "r²SCAN-D4": 31.6, "LC-ωPBE-D3(BJ)": 35.2, "ωB97M-V in C-PCM": 44.0}, {"member": "water, helped by H₃PO₄", "ωB97M-V": 37.8, "LC-ωPBE-D3(BJ)": 39.5, "ωB97M-V in C-PCM": 43.6}]}, {"quantity": "the free energy of the whole reaction with the neutral reagent, between separate molecules with no explicit water at 25 °C, in kJ/mol", "methods_and_checks": ["Each cluster is a free molecule, whose name gives the bond that breaks after a dash, or as atoms 1 and 2 of its SMILES, and one step's rate isn't a film's etch rate. The functionals' values are def2-TZVPD single points by PySCF 2.15.1, in SMD water unless another continuum is named, on B3LYP-D4's structures, which a learned potential proposed, and with B3LYP-D4's vibrations. Any CCSD(T) is Psi4 1.11's DLPNO, with MP2's correction to the basis limit and ωB97M-V's solvation. The separate reactants are the cluster alone, and the etchant with its waters, each at 1 mol/L but for water, which is pure.", "Against eight measured equilibria, ωB97M-V's net reactions are 28 kJ/mol (109%) too favourable for the four in which HF replaces a borate's OH, and 6 (47%) off on average for the rest.", {"for": ["HF"], "about": "Against the NBS tables (Wagman et al., J. Phys. Chem. Ref. Data 11, Suppl. 2, 1982), ωB97M-V in SMD hydrates a lone HF 14 kJ/mol (43%) too weakly, and a water 4 kJ/mol (16%) too strongly, which by itself makes the side with HF too high."}], "members": [{"member": "water", "ωB97M-V": -11.0, "PBE0-D3(BJ)": -10.4, "r²SCAN-D4": -10.7, "LC-ωPBE-D3(BJ)": -9.6, "CCSD(T)": -7.4, "ωB97M-V in C-PCM": -10.4}, {"member": "HF", "ωB97M-V": -22.8, "PBE0-D3(BJ)": -21.1, "r²SCAN-D4": -25.5, "LC-ωPBE-D3(BJ)": -19.1, "CCSD(T)": -21.7, "ωB97M-V in C-PCM": -19.7}, {"member": "H₃PO₄", "ωB97M-V": 13.4, "PBE0-D3(BJ)": 13.6, "r²SCAN-D4": 14.2, "LC-ωPBE-D3(BJ)": 13.4, "CCSD(T)": 15.2, "ωB97M-V in C-PCM": 14.8}], "agreement": {"margin": 4.0, "all methods": {"on_each_member's_sign": {"agree": 3, "disagree": 0}, "on_each_pair's_order": {"agree": 3, "disagree": 0}}, "PBE0-D3(BJ) against ωB97M-V": {"on_each_member's_sign": {"agree": 3, "disagree": 0}, "on_each_pair's_order": {"agree": 3, "disagree": 0}, "mean_difference": 0.833, "mean_absolute_difference_as_percent_of_the_mean_size": 5.3, "mean_absolute_difference_in_changes_between_members_as_percent_of_their_mean_size": 4.1}, "r²SCAN-D4 against ωB97M-V": {"on_each_member's_sign": {"agree": 3, "disagree": 0}, "on_each_pair's_order": {"agree": 3, "disagree": 0}, "mean_difference": -0.533, "mean_absolute_difference_as_percent_of_the_mean_size": 8.1, "mean_absolute_difference_in_changes_between_members_as_percent_of_their_mean_size": 9.7}, "LC-ωPBE-D3(BJ) against ωB97M-V": {"on_each_member's_sign": {"agree": 3, "disagree": 0}, "on_each_pair's_order": {"agree": 3, "disagree": 0}, "mean_difference": 1.7, "mean_absolute_difference_as_percent_of_the_mean_size": 10.8, "mean_absolute_difference_in_changes_between_members_as_percent_of_their_mean_size": 10.2}, "CCSD(T) against ωB97M-V": {"on_each_member's_sign": {"agree": 3, "disagree": 0}, "on_each_pair's_order": {"agree": 3, "disagree": 0}, "mean_difference": 2.17, "mean_absolute_difference_as_percent_of_the_mean_size": 13.8, "mean_absolute_difference_in_changes_between_members_as_percent_of_their_mean_size": 6.9}, "ωB97M-V in C-PCM against ωB97M-V": {"on_each_member's_sign": {"agree": 3, "disagree": 0}, "on_each_pair's_order": {"agree": 3, "disagree": 0}, "mean_difference": 1.7, "mean_absolute_difference_as_percent_of_the_mean_size": 10.8, "mean_absolute_difference_in_changes_between_members_as_percent_of_their_mean_size": 6.9}}}]}